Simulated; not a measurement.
{"formula": "RbLaZnSe3", "space_group": "Cmcm", "property": "relaxed structure and formation energy", "method": {"name": "r²SCAN+rVV10", "program": "dft"}, "notes": ["A learned potential took the relaxation's first steps, and DFT finished it. No distortion of lower symmetry was looked for, except any that an order of spins or orbitals brings, so the crystal may be unstable against one.", "The hull is built from a list of measured and predicted phases of these elements, in the same method. Most of those were relaxed by a learned potential and then loosely by DFT, which in a few left the potential's cell as it was.", "A label such as Se1 counts that element's sites, in the structure's order.", "The formation energy is relative to bcc Rb, double hcp La, hcp Zn and trigonal Se.", "Our list of phases has no other structure of this formula, so none was compared.", "The gap in r²SCAN+rVV10 is typically 20 to 30% too narrow, by our tests."], "structure": {"cell": {"a": 4.295, "b": 14.832, "c": 11.448}, "sites": [["Rb", "4c", 0, 0.2574, 0.25], ["La", "4a", 0, 0, 0], ["Zn", "4c", 0, 0.5405, 0.25], ["Se", "4c", 0, 0.9403, 0.25], ["Se", "8f", 0, 0.3708, 0.5719]], "relaxed_in": "r²SCAN+rVV10", "before_relaxation": {"source": "a calculated one from the Alexandria database", "space_group": "Cmcm", "cell": {"a": 4.332, "b": 15.471, "c": 11.55}, "sites": [["Rb", "4c", 0, 0.254, 0.25], ["La", "4a", 0, 0, 0], ["Zn", "4c", 0, 0.5359, 0.25], ["Se", "4c", 0, 0.939, 0.25], ["Se", "8f", 0, 0.3766, 0.5725]]}}, "values": {"formation_energy_eV_per_atom": -1.652, "energy_above_hull_meV_per_atom": 15, "cohesive_energy_eV_per_atom": 4.13, "band_gap_eV": 2.5, "gap_is_direct": true, "least_direct_gap_eV": 2.5, "density_g_per_cm3": 4.8, "volume_Å3_per_atom": 30.39, "magnetic_order": "none", "dimensions_of_bonding": 3, "is_polar": false, "nearest_neighbours_Å": {"Zn–Se": 2.43, "La–Se": 2.99, "Rb–Se": 3.46}, "neighbours": {"Rb": "8 Se (2 at 3.46, 4 at 3.52 and 2 at 4.05 Å) and 2 Zn at 3.87 Å [1 more Se at 4.70 Å]", "La": "6 Se (4 at 2.99 and 2 at 3.00 Å) [LaSe₆ octahedron, angles 86 to 94°]", "Zn": "4 Se (2 at 2.43 and 2 at 2.61 Å) [ZnSe₄ tetrahedron, angles 108 to 114°]", "Se1": "2 Zn at 2.61 Å (111° apart), 2 La at 3.00 Å and 2 Rb at 3.46 Å", "Se2": "1 Zn at 2.43 Å, 2 La at 2.99 Å and 3 Rb (2 at 3.52 and 1 at 4.05 Å)"}, "shortest_distances_of_other_pairs_Å": {"La–Zn": 3.63}, "lowest_mixture_of_other_formulas": [{"formula": "RbLaSe2", "space_group": "R-3m", "share_of_atoms": 0.667, "formation_energy_eV_per_atom": -2.088, "structure_is_from": "the Materials Project"}, {"formula": "ZnSe", "space_group": "F-43m", "share_of_atoms": 0.333, "formation_energy_eV_per_atom": -0.828, "structure_is_from": "the Materials Project"}], "energy_above_that_mixture_meV_per_atom": 15}, "notes_on_the_results": {"notes": ["Through its 6 Se, La shares edges with 2 La and 4 Zn, and corners with 2 La (La–Se–La 146°). Through its 4 Se, Zn shares edges with 4 La, and corners with 2 Zn (Zn–Se–Zn 111°). That count leaves out Rb.", "No moments survive from a start with parallel spins.", "The band gap is direct, at Γ."], "on_the_method": {"known_error": "On compounds with a large volume per atom in our tests, it missed measured formation enthalpies by 0.06 eV per atom and volumes by 1.7% on average. Its competing phases and elements may have used any of our builds. Put on one zero, their energies agreed within 0.13 meV per atom in nine of ten, but about one magnetic run in fifty ended in another state."}}, "run_times": {"relaxation_and_ground_state": ["The learned potential PET-MAD, first guess at the structure, which DFT may not use (12 atoms): 11 s on 4 vCPUs (AMD EPYC).", "r²SCAN+rVV10 single point, 2 runs (12 atoms): 18 s (24 k-points, spin-polarised) and 18 s (120 k-points) on 4 vCPUs (AMD EPYC).", "r²SCAN+rVV10 relaxation (12 atoms, 24 k-points, 6 steps): 22 s on 4 vCPUs (AMD EPYC).", "r²SCAN+rVV10 single point with band energies (12 atoms, 24 k-points, bands at 56 k-points): 11 s on 16 vCPUs (AMD EPYC).", "r²SCAN+rVV10 single point with band energies (12 atoms, 24 k-points, bands at 4 k-points): 10 s on 4 vCPUs (AMD EPYC).", "Together these used 8.2 vCPU-minutes."]}}